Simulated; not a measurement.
{"formula": "Cs2Pb2NpS6", "space_group": "C2/m", "property": "relaxed structure and formation energy", "method": {"name": "r²SCAN+rVV10", "program": "dft", "known_error": "On compounds of Pa to Cm in our tests, with or without rVV10, it missed over 50 measured formation enthalpies by 0.07 to 0.08 eV per atom and 147 volumes by 2.2% on average."}, "notes": ["A learned potential took the relaxation's first steps, and DFT finished it. No distortion of lower symmetry was looked for, except any that an order of spins or orbitals brings, so the crystal may be unstable against one.", "The values with spin–orbit coupling rest on a further run, with no atom moved and the spins started along c. All the others leave it out. With Pa to Cm we haven't tested the coupling's effect on the formation energy against measurement, and it can differ much between functionals and between programs.", "The hull is built from a list of measured and predicted phases of these elements, in the same method. Most of those were relaxed by a learned potential and then loosely by DFT, which in a few left the potential's cell as it was.", "In our tests the cohesive energies of Th to Cm missed by up to 1 eV per atom.", "Without spin–orbit coupling, which lowers free atoms of Tl, Pb, Bi and Po, the cohesive energy is too high.", "A label such as S1 counts that element's sites, in the structure's order.", "The formation energy is relative to bcc Cs, fcc Pb, α-Np and orthorhombic S₈.", "Our list of phases has no other structure of this formula, so none was compared.", "A partly filled 5f shell has several states in r²SCAN, and a calculation can end in one that is up to 0.1 eV per atom above the lowest, with another gap and another ranking of the magnetic orders.", "The moments on neptunium are the spins alone, without the orbital moment, which opposes the spin and is usually as large or larger. The real moments on neptunium, and their order, may be quite different, or they may vanish.", "Neptunium has no stable isotope, so this crystal is radioactive.", "With spin–orbit coupling a gap in r²SCAN+rVV10 is usually too narrow, so it needn't be nearer the real one than the gap without.", "r²SCAN+rVV10 can choose the wrong magnetic order, or give one to a crystal that really has none."], "structure": {"cell": {"a": 7.241, "b": 12.339, "c": 8.391, "beta": 108.02}, "sites": [["Cs", "4g", 0, 0.1794, 0], ["Pb", "4h", 0, 0.3326, 0.5], ["Np", "2c", 0, 0, 0.5], ["S", "4i", 0.2237, 0, 0.3173], ["S", "8j", 0.2135, 0.1476, 0.6831]], "relaxed_in": "r²SCAN+rVV10", "before_relaxation": {"source": "a calculated one from the Alexandria database", "space_group": "C2/m", "cell": {"a": 7.348, "b": 12.435, "c": 8.491, "beta": 107.88}, "sites": [["Cs", "4g", 0, 0.1773, 0], ["Pb", "4h", 0, 0.3319, 0.5], ["Np", "2c", 0, 0, 0.5], ["S", "4i", 0.2213, 0, 0.3196], ["S", "8j", 0.2111, 0.1474, 0.681]]}}, "values": {"formation_energy_eV_per_atom": -1.152, "energy_above_hull_meV_per_atom": 62, "cohesive_energy_eV_per_atom": 3.98, "band_gap_eV": 1.11, "gap_is_direct": false, "least_direct_gap_eV": 1.17, "density_g_per_cm3": 5.17, "volume_Å3_per_atom": 32.41, "magnetic_order": "antiferromagnetic", "kind_of_order_is_decided_in_this_method": true, "net_moment_μB_per_formula_unit": 0.0, "formation_energy_with_spin_orbit_eV_per_atom": -1.121, "band_gap_with_spin_orbit_eV": 0.99, "dimensions_of_bonding": 3, "is_polar": false, "nearest_neighbours_Å": {"Np–S": 2.55, "Pb–S": 2.91, "Cs–S": 3.46}, "neighbours": {"Cs": "6 S (2 at 3.46, 2 at 3.49 and 2 at 3.54 Å)", "Pb": "6 S (2 at 2.91 and 4 at 2.95 Å) [PbS₆ octahedron, angles 75 to 98°]", "Np": "6 S (2 at 2.55 and 4 at 2.57 Å) [NpS₆ octahedron]", "S1": "1 Np at 2.55 Å, 2 Pb at 2.95 Å and 2 Cs at 3.46 Å", "S2": "1 Np at 2.57 Å, 2 Pb at 2.91 and 2.95 Å and 2 Cs at 3.49 and 3.54 Å"}, "lowest_mixture_of_other_formulas": [{"formula": "Cs2PbNpS4", "space_group": "P2/m", "share_of_atoms": 0.533, "formation_energy_eV_per_atom": -1.488, "structure_is_from": "Alexandria"}, {"formula": "PbS", "space_group": "Fm-3m", "share_of_atoms": 0.23, "formation_energy_eV_per_atom": -0.671, "structure_is_from": "the Materials Project"}, {"formula": "Cs2S5", "space_group": "P2_12_12_1", "share_of_atoms": 0.127, "formation_energy_eV_per_atom": -0.779, "structure_is_from": "the Materials Project"}, {"formula": "CsNp2S6", "space_group": "Immm", "share_of_atoms": 0.109, "formation_energy_eV_per_atom": -1.539, "structure_is_by_analogy": true}], "energy_above_that_mixture_meV_per_atom": 62}, "notes_on_the_results": {"notes": ["Through its 6 S, Pb shares edges with 3 Pb and 3 Np. Through its 6 S, Np shares edges with 6 Pb. That count leaves out Cs.", "Its gap is called direct or indirect in the zone of the magnetic cell, which is twice as large as the crystal's primitive cell and folds its bands. r²SCAN puts the filled 5f levels of neptunium too high and the empty ones too low, so the real gap may be much wider than r²SCAN's.", "Spin–orbit coupling changes the gap by at most a third, and on average narrows the direct gaps by under a third of the least one, so the bands are taken not to be inverted by it."]}, "run_times": {"relaxation_and_ground_state": ["The learned potential PET-OMat, first guess at the structure, which DFT may not use (11 atoms): 11 s on 4 vCPUs (AMD EPYC).", "r²SCAN+rVV10 single point, 7 runs (11 atoms): from 19 s (24 k-points, light settings) to 88 s (24 k-points, spin-polarised) on 4 vCPUs (Intel Xeon), summing to 6.5 min.", "r²SCAN+rVV10 single point, 14 runs (spin-polarised): from 28 s (22 atoms, 12 k-points, light settings) to 2.0 min (22 atoms, 64 k-points) on 16 vCPUs (Intel Xeon), summing to 13 min.", "r²SCAN+rVV10 relaxation (11 atoms, 24 k-points, spin-polarised, 6 steps): 2.9 min on 16 vCPUs (Intel Xeon).", "r²SCAN+rVV10 single point with band energies, 3 runs (22 atoms, spin-polarised): from 41 s (12 k-points, bands at 12 k-points) to 2.8 min (64 k-points, bands at 100 k-points) on 16 vCPUs, summing to 5.9 min.", "r²SCAN+rVV10+SOC single point with band energies, 2 runs (22 atoms, 12 k-points): 8.0 min (bands at 12 k-points) and 1.7 h (with a search for the band edges over many further k-points) on 16 vCPUs (Intel Xeon).", "Together these used 35 vCPU-hours."]}}